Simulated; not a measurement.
{"formula": "BiMnSe2I", "space_group": "C2/m", "property": "effective masses", "method": {"name": "r²SCAN+rVV10 without spin–orbit coupling or phonons, as the bare bands' conductivity masses, averaged over each edge's carriers at 300 K", "program": "The DFT code and BoltzTraP2 26.3.1", "known_error": "We have no test on magnets, whose masses depend strongly on the functional."}, "notes": ["A carrier's mass is the harmonic mean over directions.", "The distance to the next band is the least at one k-point, among the states within 0.1 eV of the edge.", "The masses are averaged over magnetic domains.", "Spin–orbit coupling on its heavy atoms can change the masses markedly.", "The moments are held in their order, which a real crystal may have lost at 300 K. Another order, even of nearly the same energy, can halve or double a heavy mass.", "The remaining notes are on the crystal's structure and ground state.", "Without spin–orbit coupling, the gap in r²SCAN+rVV10 of a compound of Pb, Bi or Po can be far wider than the real one, as it is in PbTe and Bi₂Te₃.", "With spin–orbit coupling a gap in r²SCAN+rVV10 is usually too narrow, so it needn't be nearer the real one than the gap without.", "r²SCAN+rVV10 can choose the wrong magnetic order, or give one to a crystal that really has none."], "caution": "The crystal's structure or ground state is in some doubt; see the notes after the results.", "structure": {"cell": {"a": 13.342, "b": 4.101, "c": 10.008, "beta": 91.6}, "sites": [["Bi", "4i", 0.2887, 0, 0.1916], ["Mn", "2a", 0, 0, 0], ["Mn", "2c", 0, 0, 0.5], ["Se", "4i", 0.0702, 0, 0.756], ["Se", "4i", 0.3642, 0, 0.9423], ["I", "4i", 0.363, 0, 0.5702]], "relaxed_in": "r²SCAN+rVV10", "starting_structure": "a calculated one from the Materials Project"}, "values": {"electron_mass_mₑ": 0.41, "electron_masses_by_direction_mₑ": {"along b": 0.19, "at 24° from [101]": 0.64, "at 8° from [10−1]": 1.8}, "electron_density_of_states_mass_mₑ": 1.0, "effective_density_of_conduction_states_at_300_K_per_cm3": 2.5e+19, "distance_to_the_next_conduction_band_of_its_spin_eV": 0.22, "hole_mass_mₑ": 0.92, "hole_masses_by_direction_mₑ": {"along a": 0.6, "along b": 0.74, "normal to the ab plane": 3.9}, "hole_density_of_states_mass_mₑ": 2.3, "effective_density_of_valence_states_at_300_K_per_cm3": 8.6e+19, "distance_to_the_next_valence_band_of_its_spin_eV": 0.05}, "ground_state": {"method": "r²SCAN+rVV10", "program": "dft", "energy_above_hull_meV_per_atom": 4, "magnetic_order": "antiferromagnetic"}, "notes_on_the_results": {"notes": ["The magnetic cell is twice as large as the crystal's primitive cell. That folds the bands, so the next band can be the same one, brought from another wavevector.", "The remaining notes are on the crystal's structure and ground state.", "The ground state's band edges weren't searched for again with spin–orbit coupling, so its gap with that may be too wide."]}, "run_times": {"this_property": ["r²SCAN+rVV10 single point with band energies, 7 runs (20 atoms, 72 k-points, spin-polarised): from 27 s (bands at 46 k-points) to 2.5 min (bands at 279 k-points) on 16 vCPUs (AMD EPYC), summing to 12 min.", "BoltzTraP2, band interpolation and Boltzmann transport (20 atoms, 14 bands, 805 irreducible k-points): 27 s on 4 vCPUs (AMD EPYC).", "Together these used 3.1 vCPU-hours."]}}